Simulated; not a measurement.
{"formula": "Pu2O2S", "space_group": "P-3m1", "property": "orbital make-up of the electronic states", "method": {"name": "r²SCAN, with Löwdin's projections of the states", "program": "our DFT code", "known_error": "In our tests on 61 crystals, our DFT code and VASP agreed within 0.05 eV on a centre and 1 point on a share nine times in ten, but another choice of orbitals often changes a share by 10 to 60% of itself, and typically moves a centre by 0.1 eV, or by 0.3 for an early metal's d and 0.7 for a metal's p."}, "notes": ["Our DFT code projects the states on free atoms' orbitals, made orthogonal by Löwdin's method, and our own script averages over energy, so counts and shares are approximate.", "A shell's centre is the mean energy of the middle 80% of its filled states, over all its element's atoms, and its marks are the means around their 10% and 90% points. Its count includes its share of the bonds, so a formally empty shell has one too.", "What a shell has below the lowest energy that is counted, as in the 2s bands of N, O and F, is left out, so its count can be short.", "Energies are from the valence-band top, and states are counted down to −12 eV. A shell may have gaps between its marks, so its centre is a mean and needn't be a level. Weight in a distant band can pull a mark far out, and the centre too.", "In reality the 5f states of Pu are much changed by spin–orbit coupling and by correlation, which are left out, so their figures are only a rough guide.", "The shares of the highest filled and the lowest empty state are means over any states that are degenerate with them. Those within 0.3 eV can differ, since a flatter band nearby can outweigh that state.", "The rest of the states lies in shells that aren't named, such as most elements' outer s, or in no orbital, as between the atoms. Most metals' empty p shells aren't projected on, so their neighbours' counts and shares take in part of that weight.", "The d shell of Pu is wide enough to take in part of the neighbours' states, so its weight in the filled states can be too high.", "The remaining notes are on the crystal's structure and ground state.", "A partly filled 5f shell has several states in r²SCAN, and a calculation can end in one that is up to 0.1 eV per atom above the lowest, with another gap and another ranking of the magnetic orders.", "r²SCAN puts the filled 5f levels of plutonium too high and the empty ones too low, so the real gap may be much wider than r²SCAN's, as it was by 1.5 to 2 eV in our tests of three dioxides.", "The ground state's two gaps alone don't show whether spin–orbit coupling has inverted the bands.", "With spin–orbit coupling a gap in r²SCAN is usually too narrow, unless the bands are inverted, so it needn't be nearer the real one than the gap without.", "r²SCAN can choose the wrong magnetic order, or give one to a crystal that really has none."], "caution": "The crystal's structure or ground state is in some doubt; see the notes after the results.", "structure": {"cell": {"a": 3.917, "c": 6.78}, "sites": [["Pu", "2d", "1/3", "2/3", 0.2791], ["O", "2d", "1/3", "2/3", 0.6251], ["S", "1a", 0, 0, 0]], "relaxed_in": "r²SCAN", "starting_structure": "a measured one from the Crystallography Open Database"}, "values": {"filled_shells": {"Pu 6d": {"electrons_per_atom": 1.3, "centre_eV": -4.76, "lower_mark_eV": -5.9, "upper_mark_eV": -2.5}, "Pu 5f": {"electrons_per_atom": 5.2, "centre_eV": -0.94, "lower_mark_eV": -3.0, "upper_mark_eV": -0.3}, "O 2p": {"electrons_per_atom": 4.7, "centre_eV": -4.76, "lower_mark_eV": -5.7, "upper_mark_eV": -3.3}, "S 3p": {"electrons_per_atom": 4.5, "centre_eV": -3.71, "lower_mark_eV": -5.2, "upper_mark_eV": -2.8}}, "shares_within_0.3_eV_of_the_valence_band_top_percent": {"Pu 5f": 92, "O 2p": 3, "Pu 6d": 2, "S 3p": 2, "the rest": 1}, "shares_within_0.3_eV_of_the_conduction_band_bottom_percent": {"Pu 5f": 87, "Pu 6d": 9, "O 2p": 2, "S 3p": 1, "the rest": 1}, "shares_of_the_highest_filled_state_percent": {"Pu 5f": 86, "O 2p": 8, "S 3p": 4, "Pu 6d": 1, "the rest": 1}, "shares_of_the_lowest_empty_state_percent": {"Pu 5f": 86, "Pu 6d": 12, "O 2p": 1, "the rest": 2}}, "ground_state": {"method": "r²SCAN", "program": "our DFT code", "energy_above_hull_meV_per_atom": 0, "magnetic_order": "antiferromagnetic"}, "notes_on_the_results": {"notes": ["The remaining notes are on the crystal's structure and ground state.", "The ground state's moments on plutonium are the spins alone, without the orbital moments that spin–orbit coupling brings. The real moments on plutonium, and their order, may be quite different, or they may vanish.", "In its magnetic order, a distortion strains the crystal by up to 0.2% and shifts atoms by up to 0.05 Å, which is averaged out in the structure that is given."]}, "run_times": {"this_property": ["Our DFT code, r²SCAN single point with density of states (20 atoms, 5×5×5 k-mesh, 8×8×8 k-mesh for the density of states, spin-polarised): 8.3 min on 16 vCPUs (AMD EPYC)."]}}